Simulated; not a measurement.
{"formula": "Ba3U2VO9", "space_group": "P-3m1", "property": "electric field gradients and quadrupole couplings", "method": {"name": "r²SCAN+U (U = 1 eV on uranium and 1 eV on V)", "program": "dft", "known_error": "In our tests on 74 crystals, none a known magnet or with a U, 83 quadrupole couplings lay typically 10% from the measured ones, but small ones can be far off, and in four salts with nearly degenerate d orbitals Fe's Mössbauer splittings were mostly 1.6 to 3 times too large."}, "notes": ["The gradients are for atoms at rest. Vzz is the tensor's principal value of largest size. A coupling is the size of eQVzz/h, for the isotope's tabulated quadrupole moment Q (Stone, IAEA, INDC(NDS)-0833, 2021). A site's number counts its element's sites in the structure's order.", "Spin–orbit coupling is left out, which can move the gradients at and beside U. In our tests it moved some heavy elements' by next to nothing, and Bi's in Bi₂Se₃ by over half.", "The gradients are those of the magnetic state, whose order, uneven filling of the orbitals or slight distortion can give a site a gradient or an asymmetry that the structure's symmetry forbids. Where it makes a site's atoms differ, the largest is given. An NQR line leaves out the hyperfine field of that order, which would split it.", "The remaining notes are on the crystal's structure and ground state.", "The ground state's moments on uranium are the spins alone, without the orbital moments that spin–orbit coupling brings. The real moments on uranium, and their order, may be quite different, or they may vanish.", "In our tests on oxides, the gap in r²SCAN with a U missed measured ones by 0.5 eV on average, and was about as often too wide as too narrow.", "With spin–orbit coupling a gap in r²SCAN+U is usually too narrow, so it needn't be nearer the real one than the gap without.", "r²SCAN+U can choose the wrong magnetic order, or give one to a crystal that really has none."], "caution": "The crystal's structure or ground state is in some doubt; see the notes after the results.", "values": {"sites": {"Ba1": {"Vzz_1e21_V_per_m2": -3.04, "asymmetry": 0.0, "isotope": "137Ba", "quadrupole_coupling_size_MHz": 17.4, "highest_NQR_line_MHz": 8.68}, "Ba2": {"Vzz_1e21_V_per_m2": 2.56, "asymmetry": 0.0, "isotope": "137Ba", "quadrupole_coupling_size_MHz": 14.6, "highest_NQR_line_MHz": 7.3}, "U": {"Vzz_1e21_V_per_m2": null}, "V": {"Vzz_1e21_V_per_m2": -0.162, "asymmetry": 0.0, "Vzz_axis": "along c", "isotope": "51V", "quadrupole_coupling_size_MHz": 0.204, "highest_NQR_line_MHz": 0.044}, "O1": {"Vzz_1e21_V_per_m2": -0.62, "asymmetry": 0.33, "isotope": "17O", "quadrupole_coupling_size_MHz": 0.384, "highest_NQR_line_MHz": 0.113}, "O2": {"Vzz_1e21_V_per_m2": -0.54, "asymmetry": 0.39, "isotope": "17O", "quadrupole_coupling_size_MHz": 0.332, "highest_NQR_line_MHz": 0.097}}}, "structure": {"cell": {"a": 6.039, "c": 7.461}, "sites": [["Ba", "1a", 0, 0, 0], ["Ba", "2d", "1/3", "2/3", 0.3484], ["U", "2d", "1/3", "2/3", 0.8214], ["V", "1b", 0, 0, 0.5], ["O", "3e", 0.5, 0, 0], ["O", "6i", 0.1659, 0.8341, 0.6649]], "relaxed_in": "r²SCAN+U (U = 1 eV on uranium and 1 eV on V)", "starting_structure": "a calculated one from the Alexandria database"}, "ground_state": {"method": "r²SCAN+U", "program": "dft", "energy_above_hull_meV_per_atom": 7, "magnetic_order": "antiferromagnetic"}, "notes_on_the_results": {"notes": ["In 10²¹ V/m², Vzz comes out as −1.96 (asymmetry 0.00) at U. That isn't given as a value, since the f shell may be partly filled, and this calculation can't be relied on for which of its orbitals are filled.", "By Löwdin's projections, V's d orbitals hold 3.50 electrons, and dxy + dx²−y² − (dxz + dyz)/2 − dz² is −0.01, with z along the axis of Vzz. These counts move charge from anions to cations, so they compare only between sites with like neighbours, and to about 0.03 electron. A positive imbalance makes Vzz more positive, but uneven p orbitals, which aren't counted, often outweigh it.", "The remaining notes are on the crystal's structure and ground state.", "The electrons with a U may settle in several states, and this is the lowest that a search found in this cell."]}, "run_times": {"this_property": ["r²SCAN+U single point with electric field gradients (30 atoms, 72 k-points, spin-polarised): 29 s on 16 vCPUs (Intel Xeon).", "r²SCAN+U single point (30 atoms, 72 k-points, spin-polarised): 39 s on 16 vCPUs (Intel Xeon).", "Together these used 18 vCPU-minutes."]}}